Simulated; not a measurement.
{"formula": "CsKCaCl4", "space_group": "I4mm", "property": "spin–orbit splittings at the band edges", "method": {"name": "r²SCAN with spin–orbit coupling", "program": "dft", "known_error": "In our tests on 11 semiconductors with no atom heavier than tellurium, r²SCAN's split-off energies were typically 5% under the measured ones (in Carrier and Wei, arXiv:cond-mat/0403409), while its gaps are usually too narrow, and its spin splittings have had only one test against measurement (Sakano et al., arXiv:1205.3005)."}, "notes": ["The bands, and so the gap, were made self-consistent with spin–orbit coupling, with no atom moved.", "Coordinates of k are in the reciprocal axes of the conventional cell.", "The remaining notes are on the crystal's structure and ground state.", "The gap of a halide in r²SCAN+rVV10 is typically 25 to 35% too narrow, by our tests."], "values": {"r²SCAN_gap_without_the_coupling_eV": 5.7, "r²SCAN_gap_with_the_coupling_eV": 5.69, "valence_top_at": "zone-boundary point k = (0.5, 0.5, 0)", "conduction_bottom_at": "Γ", "valence_spin_splitting_meV": 0, "valence_spin_splitting_coefficient_α_eV_Å": "under 0.05", "conduction_spin_splitting_meV": 0, "conduction_spin_splitting_coefficient_α_eV_Å": "under 0.05"}, "structure": {"cell": {"a": 5.294, "c": 16.515}, "sites": [["Cs", "2a", 0, 0, 0], ["K", "2a", 0, 0, 0.2826], ["Ca", "2a", 0, 0, 0.6406], ["Cl", "2a", 0, 0, 0.4753], ["Cl", "2a", 0, 0, 0.8028], ["Cl", "4b", 0, 0.5, 0.1479]], "relaxed_in": "r²SCAN+rVV10", "starting_structure": "a calculated one from the Alexandria database"}, "ground_state": {"method": "r²SCAN+rVV10", "program": "dft", "energy_above_hull_meV_per_atom": 54, "magnetic_order": "none"}, "notes_on_the_results": {"notes": ["Without the coupling, neither edge is a threefold level that lies clear of the other bands, so no split-off energy is given.", "Spins at the valence edge: the band's two branches lie within 1 meV of each other. Near the zone-boundary point k = (0.5, 0.5, 0) they have no splitting that is linear in k, or one with a coefficient under 0.05 eV Å. The fit gives about 0.032, which is too small to be resolved here.", "Spins at the conduction edge: the band's two branches lie within 1 meV of each other. Near Γ they have no splitting that is linear in k, or one with a coefficient under 0.05 eV Å. The fit gives about 0.005, which is too small to be resolved here."]}, "run_times": {"this_property": ["r²SCAN single point, 2 runs (7 atoms): 10 s (36 k-points) and 12 s (147 k-points) on 4 vCPUs (Intel Xeon).", "r²SCAN single point with band energies, 2 runs (7 atoms, 36 k-points): 6 s (bands at 14 k-points) and 9 s (bands at 50 k-points) on 4 vCPUs (Intel Xeon).", "r²SCAN+SOC single point with band energies (7 atoms, 36 k-points, with a search for the band edges over many further k-points): 39 s on 16 vCPUs (Intel Xeon).", "Together these used 13 vCPU-minutes."]}}